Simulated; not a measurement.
{"formula": "NaSrBeF5", "space_group": "C2/c", "property": "effective masses", "method": {"name": "r²SCAN without spin–orbit coupling or phonons, as the bare bands' conductivity masses, averaged over each edge's carriers at 300 K", "program": "The DFT code and BoltzTraP2 26.3.1", "known_error": "We have no test on bands as narrow as its holes', whose masses depend strongly on the functional, and whose real carriers often hop as small polarons, while in our tests the electrons' masses of 12 semiconductors were 8% off HSE06's."}, "notes": ["A carrier's mass is the harmonic mean over directions.", "The distance to the next band is the least at one k-point, among the states within 0.1 eV of the edge.", "A density-of-states mass gives the effective density of states at 300 K, and can lie under the conductivity mass where a band isn't parabolic.", "Values are capped at 50 mₑ. A heavier mass is only rough, and the interpolation's noise can make it far too light.", "The remaining notes are on the crystal's structure and ground state.", "The gap of a halide in r²SCAN is typically 25 to 35% too narrow, by our tests."], "values": {"electron_mass_mₑ": 0.58, "electron_masses_by_direction_mₑ": {"at 5° from the normal to the ab plane": 0.55, "at 5° from a": 0.58, "along b": 0.62}, "electron_density_of_states_mass_mₑ": 0.58, "effective_density_of_conduction_states_at_300_K_per_cm3": 1.1e+19, "conduction_bottom_at": "Γ", "distance_to_the_next_conduction_band_eV": 1.89, "hole_mass_mₑ": "over 50", "hole_masses_by_direction_mₑ": {"at 8° from a": 25, "at 8° from the normal to the ab plane": "over 50", "along b": "over 50"}, "hole_density_of_states_mass_mₑ": 35, "effective_density_of_valence_states_at_300_K_per_cm3": 5.2e+21, "valence_top_at": "Γ", "distance_to_the_next_valence_band_eV": 0.0}, "structure": {"cell": {"a": 6.775, "b": 9.474, "c": 6.956, "beta": 106.33}, "sites": [["Na", "4a", 0, 0, 0], ["Sr", "4e", 0, 0.3536, 0.25], ["Be", "4e", 0, 0.6934, 0.25], ["F", "4e", 0, 0.1147, 0.25], ["F", "8f", 0.126, 0.4076, 0.9209], ["F", "8f", 0.1325, 0.2116, 0.655]], "relaxed_in": "r²SCAN", "starting_structure": "a calculated one from the Alexandria database"}, "ground_state": {"method": "r²SCAN", "program": "dft", "energy_above_hull_meV_per_atom": 76, "magnetic_order": "none"}, "notes_on_the_results": {"notes": ["Holes, whose edge lies at Γ: 25.0 mₑ at 8° from a, 120 at 8° from the normal to the ab plane and 130 along b, with a harmonic mean of 54. Their density-of-states mass, with all bands and valleys, is 34.9 mₑ. At the edge's own wavevector, the next band lies 0.01 eV lower. Among the states within 0.1 eV of the edge, that vertical distance falls to zero."]}, "run_times": {"this_property": ["r²SCAN single point with band energies, 5 runs (16 atoms, 45 k-points): from 11 s (bands at 72 k-points) to 28 s (bands at 320 k-points) on 16 vCPUs (Intel Xeon), summing to 94 s.", "r²SCAN single point with band energies (16 atoms, 45 k-points, bands at 1 k-point): 9 s on 4 vCPUs (Intel Xeon).", "BoltzTraP2, band interpolation and Boltzmann transport (16 atoms, 7 bands, 360 irreducible k-points): 6 s on 4 vCPUs (AMD EPYC).", "Together these used 26 vCPU-minutes."]}}